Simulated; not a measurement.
{"material": "amorphous Ga₀.₈Zr₀.₂O₀.₉₇N₀.₄₂ on 4H-SiC", "family": "amorphous insulators on GaN and silicon carbide", "design": {"channel": "4H-SiC", "host": "Ga", "guest": "Zr", "share": 0.2, "nitrogen": 0.3}, "what": "one cell of amorphous Ga₀.₈Zr₀.₂O₀.₉₇N₀.₄₂", "formula": "Ga41Zr10N21O50", "method": "Quenched from the melt with the learned potential PET-MAD, which also gave the vibrations, and relaxed with its cell in r²SCAN (our DFT code). The gap with vibrations is from one snapshot, so its difference from the gap at rest is noisy. A gap is at Γ. It passes over one filled level for every 20 anions, and up to as many empty ones that are spread over fewer than ten atoms. The optical permittivity is from r²SCAN in VASP.", "check_against_measurements": {"summary": "Barriers for holes were compared with 18 photoemission values from three groups, mostly of simple oxides on GaN. A change of insulator within one group's values was 0.63 eV off, against 1.03 eV for predicting no change, but among the metal oxides alone it was hardly better than predicting no change. Barriers for electrons failed the same check (1.6 eV off, no better than no change), and oxynitrides, the interface's own dipole and the other properties are unchecked.", "properties": {"barrier for holes": {"bar": "missed, with an error in a change of 0.63 eV, where 0.5 was allowed and predicting no change gives 1.03", "least_change_taken_as_resolved": "0.65 eV"}}, "failed": {"barrier for electrons": "an error in a change of 1.63 eV, against a bar of 0.50 and 1.60 for predicting no change"}}, "known_limit": "Against 12 measured cases on GaN and SiC, ten of this method's conduction edges were within about 0.8 eV, as often high as low. MgO's was about 3 eV too low, and that of an oxide of Al and Ti 1.5 eV too high. So a change in the barrier for electrons between insulators was no better than predicting none.", "caveats": ["By our own rule, a cell is partly crystallised if its cations' strongest Bragg peak is over half a perfect crystal's. Glassy ones have 0.15 to 0.4 of it, and some lie between.", "The hybrid's gaps of these glasses can miss those of real films by about 2 eV either way. Silica's is 9.9 eV against a measured 8.9 (Afanas'ev and Stesmans, 2000), and MgO's barriers on GaN are 2.3 eV for holes and 0.1 for electrons, against a measured 1.2 and 2.8 (Supardan and colleagues, 2019)."], "quench_ps": 13.8, "partly_crystallised": false, "density_g_cm3": 5.023, "optical_permittivity_zz": 4.199, "gap_ev": {"r2scan": 2.343, "hse06": 3.318, "dielectric_dependent_pbe0": 3.945, "dielectric_dependent_pbe0_with_vibrations": 3.934}, "cations": {"Ga": {"anions_around": 4.122, "median_bond_angstrom": 1.91}, "Zr": {"anions_around": 6.3, "median_bond_angstrom": 2.16}}, "largest_force_left_ev_angstrom": 0.053, "structure_from_learned_potential": {"lattice_angstrom": [[11.75, 0.0, 0.0], [0.0, 11.75, 0.0], [0.0, 0.0, 11.75]], "sites_fractional": [["O", 0.132, 0.1389, 0.8975], ["O", 0.5238, 0.4572, 0.3908], ["O", 0.7143, 0.3145, 0.9276], ["O", 0.6018, 0.6682, 0.4999], ["Ga", 0.0857, 0.0229, 0.2463], ["O", 0.2936, 0.1777, 0.7583], ["Ga", 0.1359, 0.4247, 0.5427], ["O", 0.6716, 0.6921, 0.0836], ["Ga", 0.6362, 0.1577, 0.6652], ["N", 0.7591, 0.4469, 0.5383], ["O", 0.541, 0.0056, 0.3819], ["O", 0.8511, 0.8991, 0.6197], ["Ga", 0.5155, 0.6737, 0.632], ["N", 0.8331, 0.3027, 0.3639], ["Ga", 0.8101, 0.781, 0.52], ["O", 0.4171, 0.3736, 0.6406], ["Ga", 0.4542, 0.4636, 0.7887], ["Ga", 0.0174, 0.6503, 0.6244], ["Ga", 0.5727, 0.2429, 0.9267], ["Ga", 0.4317, 0.0844, 0.4616], ["Zr", 0.8174, 0.8076, 0.029], ["Zr", 0.6993, 0.0597, 0.4026], ["Ga", 0.8782, 0.4548, 0.409], ["Ga", 0.3095, 0.8461, 0.5678], ["O", 0.6119, 0.1102, 0.0068], ["Ga", 0.1522, 0.5338, 0.0491], ["Ga", 0.927, 0.1676, 0.3671], ["O", 0.2611, 0.7197, 0.3511], ["Ga", 0.4188, 0.2226, 0.6835], ["O", 0.331, 0.9165, 0.7069], ["O", 0.8551, 0.9876, 0.0316], ["Ga", 0.1445, 0.1956, 0.7049], ["O", 0.8008, 0.5221, 0.027], ["N", 0.0989, 0.7458, 0.7365], ["Zr", 0.0122, 0.0153, 0.954], ["O", 0.6072, 0.7912, 0.7006], ["Ga", 0.1532, 0.4695, 0.8139], ["Ga", 0.0239, 0.7222, 0.8849], ["N", 0.4848, 0.0984, 0.6114], ["N", 0.3455, 0.685, 0.599], ["O", 0.5511, 0.2361, 0.7734], ["O", 0.6508, 0.1968, 0.5083], ["Ga", 0.8459, 0.2839, 0.8444], ["Ga", 0.2648, 0.6205, 0.4699], ["N", 0.0531, 0.8691, 0.2654], ["O", 0.9345, 0.7798, 0.425], ["O", 0.7853, 0.2343, 0.6889], ["N", 0.6564, 0.4456, 0.1769], ["O", 0.3646, 0.0734, 0.2468], ["O", 0.4446, 0.322, 0.1661], ["N", 0.0587, 0.5648, 0.9194], ["Ga", 0.3688, 0.974, 0.1274], ["Zr", 0.2924, 0.0345, 0.8621], ["O", 0.1602, 0.8708, 0.5136], ["O", 0.023, 0.4306, 0.4403], ["O", 0.8108, 0.2345, 0.1282], ["N", 0.8425, 0.0467, 0.2906], ["O", 0.4624, 0.8659, 0.5284], ["N", 0.2133, 0.3944, 0.0045], ["Zr", 0.8761, 0.0631, 0.6853], ["Ga", 0.1094, 0.802, 0.1267], ["Ga", 0.0976, 0.7798, 0.3932], ["Zr", 0.8568, 0.8603, 0.2902], ["N", 0.3881, 0.2407, 0.4028], ["Ga", 0.0837, 0.9064, 0.7327], ["Zr", 0.7516, 0.0837, 0.1251], ["Ga", 0.9172, 0.4894, 0.931], ["O", 0.9571, 0.3364, 0.9575], ["O", 0.1737, 0.2699, 0.5587], ["N", 0.5011, 0.7488, 0.2834], ["O", 0.106, 0.6531, 0.4875], ["N", 0.3909, 0.5452, 0.1448], ["N", 0.008, 0.8239, 0.0073], ["O", 0.8632, 0.1259, 0.5143], ["Zr", 0.7759, 0.8242, 0.7624], ["O", 0.2619, 0.8526, 0.1401], ["Ga", 0.371, 0.4118, 0.0488], ["Ga", 0.5664, 0.9589, 0.9621], ["Ga", 0.7912, 0.5265, 0.6712], ["Ga", 0.1231, 0.0244, 0.5089], ["O", 0.4739, 0.001, 0.8431], ["N", 0.0689, 0.0551, 0.6564], ["O", 0.1034, 0.3237, 0.7851], ["Ga", 0.6554, 0.5335, 0.4425], ["Ga", 0.5855, 0.8014, 0.1588], ["N", 0.8502, 0.672, 0.6386], ["Ga", 0.1075, 0.2839, 0.9472], ["O", 0.3341, 0.0734, 0.0117], ["O", 0.307, 0.5378, 0.8115], ["Ga", 0.4106, 0.3822, 0.4781], ["O", 0.8548, 0.7177, 0.8751], ["O", 0.2775, 0.0579, 0.4897], ["O", 0.8505, 0.4471, 0.7904], ["Ga", 0.2311, 0.1993, 0.4216], ["Ga", 0.5635, 0.8187, 0.4098], ["O", 0.7788, 0.5631, 0.3382], ["Ga", 0.6609, 0.4384, 0.0116], ["O", 0.6956, 0.8765, 0.9115], ["N", 0.4841, 0.8805, 0.0691], ["Zr", 0.5108, 0.942, 0.6883], ["O", 0.9315, 0.9276, 0.8055], ["O", 0.7174, 0.8977, 0.1709], ["Zr", 0.3506, 0.708, 0.2019], ["O", 0.156, 0.9322, 0.8723], ["Ga", 0.7795, 0.2845, 0.5272], ["O", 0.5603, 0.5553, 0.723], ["O", 0.6921, 0.0149, 0.7104], ["O", 0.1686, 0.6517, 0.1417], ["Ga", 0.5024, 0.4656, 0.2268], ["N", 0.1217, 0.5274, 0.6653], ["N", 0.4982, 0.3972, 0.9394], ["Ga", 0.7562, 0.5908, 0.174], ["Ga", 0.4592, 0.1958, 0.2543], ["O", 0.0712, 0.0697, 0.1052], ["O", 0.6265, 0.176, 0.2612], ["O", 0.8641, 0.7216, 0.1806], ["Ga", 0.2359, 0.645, 0.7095], ["O", 0.9057, 0.1371, 0.8428], ["N", 0.7194, 0.8696, 0.4184], ["N", 0.0877, 0.1218, 0.375], ["O", 0.275, 0.4656, 0.4596], ["Ga", 0.729, 0.3101, 0.2377]]}, "structure_after_r2scan": {"lattice_angstrom": [[11.376, 0.26, -0.138], [0.26, 11.688, -0.059], [-0.138, -0.059, 12.105]], "sites_fractional": [["O", 0.1297, 0.1376, 0.9096], ["O", 0.5237, 0.4536, 0.3846], ["O", 0.7241, 0.3061, 0.9331], ["O", 0.5954, 0.6699, 0.495], ["Ga", 0.0917, 0.0165, 0.2503], ["O", 0.2911, 0.185, 0.7637], ["Ga", 0.1387, 0.4303, 0.5435], ["O", 0.6685, 0.6945, 0.0837], ["Ga", 0.6363, 0.1602, 0.662], ["N", 0.7608, 0.452, 0.5358], ["O", 0.5326, 0.0093, 0.3766], ["O", 0.8672, 0.8958, 0.6205], ["Ga", 0.5234, 0.6732, 0.6297], ["N", 0.8298, 0.3021, 0.3694], ["Ga", 0.8131, 0.7836, 0.522], ["O", 0.4285, 0.3748, 0.6353], ["Ga", 0.475, 0.4604, 0.7851], ["Ga", 0.0158, 0.6495, 0.6335], ["Ga", 0.5794, 0.2417, 0.9234], ["Ga", 0.432, 0.0854, 0.469], ["Zr", 0.8135, 0.8071, 0.027], ["Zr", 0.6965, 0.0613, 0.4028], ["Ga", 0.8788, 0.4539, 0.4119], ["Ga", 0.3089, 0.8459, 0.5706], ["O", 0.6095, 0.1129, 0.0086], ["Ga", 0.1544, 0.5356, 0.0441], ["Ga", 0.9223, 0.1624, 0.3693], ["O", 0.2575, 0.7063, 0.3555], ["Ga", 0.4139, 0.2273, 0.686], ["O", 0.3266, 0.9178, 0.7068], ["O", 0.8485, 0.9872, 0.0324], ["Ga", 0.142, 0.2008, 0.6958], ["O", 0.8024, 0.5235, 0.0265], ["N", 0.1038, 0.7461, 0.7402], ["Zr", 0.0096, 0.0147, 0.9592], ["O", 0.6089, 0.7907, 0.6984], ["Ga", 0.162, 0.4655, 0.8166], ["Ga", 0.0298, 0.7265, 0.8844], ["N", 0.4843, 0.1015, 0.6148], ["N", 0.3519, 0.685, 0.6036], ["O", 0.5525, 0.2398, 0.7742], ["O", 0.6429, 0.2014, 0.5079], ["Ga", 0.8499, 0.2891, 0.8398], ["Ga", 0.2713, 0.6182, 0.4785], ["N", 0.0503, 0.865, 0.2713], ["O", 0.9296, 0.7623, 0.4197], ["O", 0.7857, 0.2369, 0.6841], ["N", 0.6596, 0.4438, 0.1733], ["O", 0.3421, 0.0772, 0.2392], ["O", 0.4402, 0.3188, 0.1642], ["N", 0.0622, 0.5674, 0.9138], ["Ga", 0.3574, 0.9761, 0.1236], ["Zr", 0.2889, 0.0423, 0.867], ["O", 0.1585, 0.8709, 0.5091], ["O", 0.032, 0.436, 0.4323], ["O", 0.8177, 0.2273, 0.1394], ["N", 0.8388, 0.0413, 0.2953], ["O", 0.46, 0.8748, 0.5273], ["N", 0.2203, 0.3974, 0.9872], ["Zr", 0.8789, 0.0632, 0.6847], ["Ga", 0.0997, 0.7994, 0.1323], ["Ga", 0.0945, 0.772, 0.3974], ["Zr", 0.8529, 0.8535, 0.2903], ["N", 0.3846, 0.2374, 0.4009], ["Ga", 0.0922, 0.908, 0.738], ["Zr", 0.7462, 0.0829, 0.132], ["Ga", 0.9141, 0.4999, 0.9221], ["O", 0.9573, 0.3447, 0.9545], ["O", 0.173, 0.2717, 0.5587], ["N", 0.4987, 0.7536, 0.2808], ["O", 0.1104, 0.6545, 0.5032], ["N", 0.3895, 0.5448, 0.1391], ["N", 0.0064, 0.8238, 0.0072], ["O", 0.8622, 0.1217, 0.5144], ["Zr", 0.7829, 0.8256, 0.7599], ["O", 0.2586, 0.8489, 0.1442], ["Ga", 0.379, 0.4122, 0.0412], ["Ga", 0.5631, 0.9639, 0.9615], ["Ga", 0.7664, 0.5318, 0.6733], ["Ga", 0.1198, 0.0256, 0.5109], ["O", 0.4743, 0.0091, 0.8396], ["N", 0.0739, 0.0559, 0.6582], ["O", 0.096, 0.3229, 0.7835], ["Ga", 0.6539, 0.5362, 0.435], ["Ga", 0.5777, 0.8045, 0.1572], ["N", 0.8435, 0.6733, 0.6421], ["Ga", 0.109, 0.2865, 0.9415], ["O", 0.3384, 0.0815, 0.0108], ["O", 0.3237, 0.5353, 0.807], ["Ga", 0.4193, 0.3754, 0.4755], ["O", 0.8567, 0.7164, 0.8749], ["O", 0.2761, 0.0604, 0.4945], ["O", 0.8392, 0.4519, 0.7899], ["Ga", 0.2246, 0.1997, 0.4222], ["Ga", 0.5576, 0.8254, 0.407], ["O", 0.7765, 0.5623, 0.3342], ["Ga", 0.6684, 0.4337, 0.0141], ["O", 0.6922, 0.8752, 0.9072], ["N", 0.4807, 0.8886, 0.0635], ["Zr", 0.5075, 0.9441, 0.6908], ["O", 0.9339, 0.9279, 0.8074], ["O", 0.7143, 0.8984, 0.1712], ["Zr", 0.3434, 0.7014, 0.2094], ["O", 0.1607, 0.9303, 0.878], ["Ga", 0.7741, 0.2875, 0.5258], ["O", 0.5869, 0.5484, 0.7138], ["O", 0.6963, 0.013, 0.7078], ["O", 0.1592, 0.6462, 0.1448], ["Ga", 0.5014, 0.4593, 0.2241], ["N", 0.1283, 0.5238, 0.6708], ["N", 0.5086, 0.4008, 0.9377], ["Ga", 0.7576, 0.5902, 0.1723], ["Ga", 0.4464, 0.1918, 0.2537], ["O", 0.0732, 0.0544, 0.1099], ["O", 0.6218, 0.1751, 0.2615], ["O", 0.8682, 0.7174, 0.1777], ["Ga", 0.2429, 0.6414, 0.7107], ["O", 0.9059, 0.1375, 0.8395], ["N", 0.7173, 0.8723, 0.4208], ["N", 0.0856, 0.1176, 0.3759], ["O", 0.2795, 0.4639, 0.4647], ["Ga", 0.7294, 0.3085, 0.2408]]}, "run_times": ["r²SCAN and HSE06 on the channel's crystal in our DFT code (8 atoms): 8 s on 16 vCPUs (Intel Xeon).", "melt, quench and vibrations of the glass with PET-MAD, 6 runs (122 atoms): 2,583 to 2,715 s each on 4 vCPUs (AMD EPYC).", "r²SCAN relaxation of the glass in our DFT code, 6 runs (122 atoms): 161 to 732 s each on 16 vCPUs (AMD EPYC, Intel Xeon).", "levels of the glass in our DFT code, once with HSE06 and twice with dielectric-dependent PBE0, 6 runs (122 atoms): 351 to 738 s each on 16 vCPUs (AMD EPYC, Intel Xeon).", "melt and quench of the insulator on the channel with PET-MAD, 10 runs (298 atoms): 1,247 to 2,070 s each on 16 vCPUs (AMD EPYC, Intel Xeon).", "r²SCAN relaxation of the stack in our DFT code, 10 runs (394 atoms): 254 to 827 s each on 16 vCPUs (AMD EPYC, Intel Xeon)."]}